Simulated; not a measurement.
{"formula": "CrHfF6", "space_group": "I4/mmm", "property": "effective masses", "method": {"name": "r²SCAN+U without spin–orbit coupling or phonons, as the bare bands' conductivity masses, averaged over each edge's carriers at 300 K", "program": "Our DFT code and BoltzTraP2 26.3.1", "known_error": "We have no test on magnets, whose masses depend strongly on the functional and the U."}, "notes": ["A carrier's mass is the harmonic mean over directions.", "The distance to the next band is the least at one k-point, among the states within 0.1 eV of the edge.", "The moments are held in their order, which a real crystal may have lost at 300 K. Another order, even of nearly the same energy, can halve or double a heavy mass.", "Values are capped at 50 mₑ. A heavier mass is only rough, and the interpolation's noise can make it far too light.", "These masses can depend strongly on the U, and with the same U two codes differed by a quarter in one of our tests. Real carriers in such a crystal may hop as small polarons, which are left out.", "The remaining notes are on the crystal's structure and ground state.", "In our tests on five chlorides and bromides, the gap in r²SCAN with a U was up to 1.5 eV too narrow. We have tested no fluoride, whose gap may be several eV too narrow.", "r²SCAN+U can choose the wrong magnetic order, or give one to a crystal that really has none.", "With a U, an order of the d orbitals can distort a crystal far more than it really does."], "caution": "Some of these results are doubtful; see the notes after them.", "values": {"electron_mass_mₑ": 2.0, "electron_masses_by_direction_mₑ": {"in the ab plane": 1.4, "along c": "over 50"}, "electron_density_of_states_mass_mₑ": 5.2, "effective_density_of_conduction_states_at_300_K_per_cm3": 2.9e+20, "distance_to_the_next_conduction_band_of_its_spin_eV": 1.18, "hole_mass_mₑ": 3.0, "hole_masses_by_direction_mₑ": {"in the ab plane": 16, "along c": 1.1}, "hole_density_of_states_mass_mₑ": 6.5, "effective_density_of_valence_states_at_300_K_per_cm3": 4.2e+20, "distance_to_the_next_valence_band_of_its_spin_eV": 1.14}, "structure": {"cell": {"a": 5.682, "c": 8.569}, "sites": [["Cr", "2a", 0, 0, 0], ["Hf", "2b", 0, 0, 0.5], ["F", "4e", 0, 0, 0.2693], ["F", "8h", 0.2495, 0.2495, 0]], "relaxed_in": "r²SCAN+U (U = 1 eV on Cr)", "starting_structure": "a guess, made by putting other elements into another crystal's structure, and relaxing or resizing it with learned potentials"}, "ground_state": {"method": "r²SCAN+U", "program": "our DFT code", "energy_above_hull_meV_per_atom": 34, "magnetic_order": "antiferromagnetic"}, "repeats": [{"of": "a calculation of effective masses", "report": ["Carrier masses, on the structure that our DFT code relaxed, by BoltzTraP2 on VASP's bands in r²SCAN+U without spin–orbit coupling, whose gap is 1.81 eV. They are averaged over the carriers in all of a band edge's valleys at 300 K, with one relaxation time.", "Electrons: 1.33 mₑ in the ab plane and 7000 along c, with a harmonic mean of 1.99. Their density-of-states mass, with all bands and valleys, is 5.12 mₑ. At the edge's own wavevector, the next band of its spin lies 1.01 eV higher. Among the states within 0.1 eV of the edge, that vertical distance falls to about 0.96 eV.", "Holes: 16.8 mₑ in the ab plane and 1.21 along c, with a harmonic mean of 3.17. Their density-of-states mass, with all bands and valleys, is 6.80 mₑ. At the edge's own wavevector, the next band of its spin lies 1.20 eV lower. Among the states within 0.1 eV of the edge, that vertical distance falls to about 1.08 eV.", "A mass over 50 mₑ is only rough, and the interpolation's noise can make it far too light.", "The magnetic cell is twice as large as the crystal's primitive cell. That folds the bands, so the next band can be the same one, brought from another wavevector.", "Each run chooses its own uniform k-mesh, which here has 192 points, so part of any difference from another run may be the mesh's.", "These masses can depend strongly on the U, and with the same U two codes differed by a quarter in one of our tests. Real carriers in such a crystal may hop as small polarons, which are left out.", "VASP can't search for the lowest filling of the d orbitals, so it was started from the one that our DFT code found, and kept that."], "run_times": {"this_calculation": ["Our DFT code, r²SCAN+U single point, 3 runs (16 atoms, 32 k-points, spin-polarised): from 10 s to 13 s on 4 vCPUs (AMD EPYC), summing to 33 s.", "Our DFT code, r²SCAN+U single point (16 atoms, 150 k-points, spin-polarised): 13 s on 16 vCPUs (AMD EPYC).", "Our DFT code, r²SCAN+U search for the lowest filling of the orbitals, 2 runs (16 atoms, 8 k-points, spin-polarised, light settings): 8 to 19 s each on 4 vCPUs (AMD EPYC).", "BoltzTraP2, band interpolation and Boltzmann transport (16 atoms, 4 bands, 513 irreducible k-points): 4 s on 4 vCPUs (AMD EPYC)."]}}], "notes_on_the_results": {"notes": ["Electrons: 1.35 mₑ in the ab plane and 6300 along c, with a harmonic mean of 2.03. Their density-of-states mass, with all bands and valleys, is 5.16 mₑ. At the edge's own wavevector, the next band of its spin lies 1.19 eV higher. Among the states within 0.1 eV of the edge, that vertical distance falls to about 1.18 eV.", "The gap of these bands, 1.79 eV, is well under HSE06's, 3.89, but HSE06 can overstate the gaps of such compounds, so either may be the nearer.", "The magnetic cell is twice as large as the crystal's primitive cell. That folds the bands, so the next band can be the same one, brought from another wavevector.", "The remaining notes are on the crystal's structure and ground state.", "The crystal's relaxation began in space group Fm-3m with 8 atoms in the primitive cell, and didn't keep that symmetry.", "The lowest calculated mixture of competing phases rests on the fitted energy of Cr, with which that metal's compounds are usually off by 0.1 eV for each of its atoms, and seldom by over 0.3. Alloys and other metal-rich compounds of Cr are left out in r²SCAN+U, and one of them might lower the mixture."]}, "run_times": {"this_property": ["Our DFT code, r²SCAN+U single point with band energies, 6 runs (16 atoms, 216 k-points, spin-polarised): from 14 s (bands at 1 k-point) to 56 s (bands at 320 k-points) on 16 vCPUs (AMD EPYC), summing to 3.6 min.", "BoltzTraP2, band interpolation and Boltzmann transport (16 atoms, 4 bands, 518 irreducible k-points): 3 s on 4 vCPUs (AMD EPYC).", "Together these used 59 vCPU-minutes."]}}